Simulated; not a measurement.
{"formula": "Y3NiSn3", "space_group": "C2/m", "property": "plasma frequency and Fermi velocity", "method": {"name": "r²SCAN", "program": "The DFT code and BoltzTraP2 26.3.1", "known_error": "In our tests on 28 metals, its plasma frequencies missed the measured ones by 13% in the median and were mostly too high, most of all in the magnets Fe and FeSn, at 1.7 and 2.6 times the measured."}, "notes": ["BoltzTraP2 interpolated the bands from 1256 irreducible k-points. The sums over the Fermi surface are at 300 K, without spin–orbit coupling. The plasma frequency is Drude's, unscreened. All electrons are taken to have one mean free path λ, which isn't calculated. Correlations that make electrons heavier are left out."], "values": {"plasma_frequency_eV": 2.32, "rms_fermi_velocity_1e5_m_per_s": 3.21, "resistivity_times_mean_free_path_1e-16_ohm_m2": 31.0, "lowest_plasma_frequency_eV": 2.06, "highest_plasma_frequency_eV": 2.55, "resistivity_times_mean_free_path_along_best_axis_1e-16_ohm_m2": 25.1, "resistivity_times_mean_free_path_along_worst_axis_1e-16_ohm_m2": 39.1}, "structure": {"cell": {"a": 11.089, "b": 4.448, "c": 14.763, "beta": 109.8}, "sites": [["Y", "4i", 0.027, 0, 0.384], ["Y", "4i", 0.0934, 0, 0.9194], ["Y", "4i", 0.2436, 0, 0.2338], ["Ni", "4i", 0.2562, 0, 0.6076], ["Sn", "4i", 0.3488, 0, 0.4584], ["Sn", "4i", 0.3673, 0, 0.9232], ["Sn", "4i", 0.4645, 0, 0.7585]], "relaxed_in": "r²SCAN", "starting_structure": "a calculated one from the Alexandria database"}, "ground_state": {"method": "r²SCAN", "program": "dft", "energy_above_hull_meV_per_atom": 15, "magnetic_order": "none"}, "notes_on_the_results": {"notes": ["The plasma frequency is 2.55 eV at 13° from a, 2.32 along b and 2.06 at 13° from the normal to the ab plane, with a root mean square of 2.32. On their own k-mesh, these sums have 0.49 states per eV and atom at the Fermi level.", "The resistivity times λ is 25.1 × 10⁻¹⁶ Ω m² at 10° from a, 31.8 along b and 39.1 at 10° from the normal to the ab plane, with a harmonic mean of 31.0."]}, "run_times": {"this_property": ["r²SCAN single point with band energies, 7 runs (14 atoms, 144 k-points): from 18 s (bands at 82 k-points) to 85 s (bands at 1,256 k-points) on 16 vCPUs (AMD EPYC), summing to 5.4 min.", "BoltzTraP2, band interpolation and Boltzmann transport, 4 runs (14 atoms): from 2 s (9 bands, 82 irreducible k-points) to 7 s (10 bands, 1,256 irreducible k-points) on 4 vCPUs (AMD EPYC), summing to 14 s.", "Together these used 87 vCPU-minutes."]}}